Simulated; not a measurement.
{"formula": "Rb2MnSeS2", "space_group": "C2/m", "property": "band gap", "method": {"name": "HSE06, without phonons or spin–orbit coupling", "program": "dft", "known_error": "In our tests on 44 magnetic insulators of 3d metals, HSE06 missed the measured gap, mostly an edge of absorption, by 0.7 eV on average, and was usually too wide."}, "notes": ["Whether the gap is direct is judged in the zone of the magnetic cell, which is twice as large as the crystal's primitive cell and folds its bands.", "HSE06 can hold up moments and open a false gap in a compound that is really a metal, as many with one d electron or a mixed valence are.", "The remaining notes are on the crystal's structure and ground state.", "r²SCAN+rVV10 can choose the wrong magnetic order, or give one to a crystal that really has none."], "structure": {"cell": {"a": 12.809, "b": 6.846, "c": 9.405, "beta": 119.84}, "sites": [["Rb", "4i", 0.0816, 0, 0.3612], ["Rb", "4i", 0.299, 0, 0.1685], ["Mn", "4i", 0.3922, 0, 0.8336], ["Se", "4i", 0.388, 0, 0.5896], ["S", "4g", 0, 0.2613, 0], ["S", "4i", 0.2065, 0, 0.7643]], "relaxed_in": "r²SCAN+rVV10", "starting_structure": "a calculated one from the Open Quantum Materials Database"}, "values": {"band_gap_eV": 1.05, "gap_type": "indirect", "least_direct_gap_eV": 1.14}, "ground_state": {"method": "r²SCAN+rVV10", "program": "dft", "energy_above_hull_meV_per_atom": 98, "band_gap_eV": 0.36, "magnetic_order": "antiferromagnetic"}, "run_times": {"this_property": ["HSE06 single point with band energies (24 atoms, 12 k-points, bands at 9 k-points, spin-polarised): 82 s on 32 vCPUs (Intel Xeon)."]}}